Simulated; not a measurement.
{"material": "amorphous HfSiO₄ on monolayer MoS₂", "family": "amorphous insulators on monolayer channels", "design": {"channel": "MoS2", "host": "Hf", "guest": "Si", "share": 0.5, "nitrogen": 0}, "what": "one periodic stack of amorphous HfSiO₄ and monolayer MoS₂, with two interfaces", "formula": "Hf20Mo12H8O84S24Si20", "method": "A stack is periodic, with one perfect trigonal prismatic sheet of 12 formula units between the two faces of a film of the insulator. The film was melted and quenched alone by the learned potential PET-MAD, with every mass set to 25 u, and four hydrogens on each face, which extra anions balance (two H₂O in an oxide). Restraints kept it within 21 Å, the anions apart, and each hydrogen on an anion near its face. That potential, with D3's dispersion, laid the sheet on the film and set the stack's height. Then r²SCAN+rVV10 relaxed its atoms for up to about eight steps at Γ, and r²SCAN at one other k-point lined up the sheet and the film's middle by the potentials at their atoms. The insulator's edges are medians over 6 cells of the glass alone, which PET-MAD quenched and r²SCAN relaxed. They are from PBE0 with 1/ε∞ of exact exchange, in one snapshot of PET-MAD's zero-point and 300 K vibrations. The sheet is cut from the 2H crystal, as r²SCAN+rVV10 relaxes that. Its edges are the free sheet's in HSE06, each moved as spin–orbit coupling moves r²SCAN's. The code is our DFT code, but for the crystal, the spin–orbit shifts and the glass's ε∞, which are VASP's.", "check_against_measurements": {"summary": "This method failed its check, against 20 barriers for holes by photoemission on MoS₂ and WS₂ of one or more layers. A change of insulator was 1.31 eV off (root mean square), where 0.5 was allowed and predicting no change gives 1.28. The values were 1.0 eV off, and the worst, one each of TiO₂ and ZnO, 2.5 eV. Three changes of channel on silica were 0.95 eV off, against 0.57. Six conduction edges by internal photoemission were from 0.4 eV too low to 1.4 eV too high. These figures are from before hydrogen was tethered to the anions in the melt. The channel's gap, which the barrier for electrons subtracts, is unchecked, as are the density, the permittivity and the bonds.", "properties": {}}, "caveats": ["The barriers rest on the dipoles of the film's faces, which the potential and the assumed amount of hydrogen set, and the standard errors leave that out. The potential feels no long-range field, and nothing keeps a film unpolarised. So a stack's barriers are for the film's middle, between faces whose own can differ by 2 eV. An insulator that is grown on a sheet may meet it quite differently, and its screening of the sheet's gap isn't included.", "A stack has a gap if r²SCAN gives it over 0.3 eV at its one k-point. The others are averaged in, and the mean is unsound if they are the majority.", "By our own rule, a cell is partly crystallised if its cations' strongest Bragg peak is over half a perfect crystal's. Glassy ones have 0.15 to 0.4 of it, and some lie between.", "The hybrid's gaps of these glasses can miss those of real films by about 2 eV either way. Silica's is 9.9 eV against a measured 8.9 (Afanas'ev and Stesmans, 2000).", "The quick quench leaves defects in some films, such as molecules of water, or silicon with under four anions."], "against_photoemission": "This very pair wasn't compared. In the check's SiO₂ on monolayer MoS₂, the insulator's conduction edge over the channel's valence edge is 1.41 eV above one group's measured value. In the check's SiO₂ on multilayer MoS₂, the insulator's conduction edge over the channel's valence edge is 0.97 eV above one group's measured value. In the check's Hf₀.₆₄Al₀.₃₆O₁.₈₂ on multilayer MoS₂, the barrier for holes is 0.34 eV below one group's measured value. In the check's HfO₂ on multilayer MoS₂, the barrier for holes is 0.19 eV above the median of 2 series of measurements (whose values span 0.2 eV). This design may miss by another amount.", "this_stack": {"electron_barrier_ev": 2.419, "hole_barrier_ev": 3.053, "r2scan_gap_at_one_k_point_ev": 2.123}, "mean_of_all_stacks": {"electron_barrier_ev": 2.387, "hole_barrier_ev": 3.086, "percent_with_a_gap": 100.0}, "partly_crystallised": false, "strongest_bragg_peak_of_the_cations": 0.163, "closest_pair_across_without_hydrogen": {"atoms": "S–O", "angstrom": 3.09}, "hydrogens_on_no_anion": 0, "oxygens_with_two_or_more_hydrogens": 0, "silicons_with_under_four_anions": 0, "quench_ps": 14.1, "structure_from_learned_potential": {"lattice_angstrom": [[11.0, 0.0, 0.0], [-5.5, 9.526, 0.0], [0.0, 0.0, 26.843]], "sites_fractional": [["Mo", 0.1638, 0.6695, 0.0595], ["S", 0.8306, 0.3352, 0.003], ["S", 0.8296, 0.3364, 0.1182], ["Mo", 0.3294, 0.003, 0.0595], ["S", 0.9958, 0.669, 0.0017], ["S", 0.9972, 0.6715, 0.1163], ["Mo", 0.1629, 0.1694, 0.0599], ["S", 0.8281, 0.836, 0.0021], ["S", 0.8308, 0.8369, 0.118], ["Mo", 0.3292, 0.5029, 0.0607], ["S", 0.9961, 0.1699, 0.0025], ["S", 0.9966, 0.169, 0.1183], ["Mo", 0.4958, 0.8367, 0.0602], ["S", 0.1629, 0.5018, 0.0024], ["S", 0.1626, 0.5038, 0.1183], ["Mo", 0.4958, 0.3364, 0.0607], ["S", 0.1635, 0.004, 0.0014], ["S", 0.1639, 0.0036, 0.1171], ["Mo", 0.6623, 0.67, 0.0608], ["S", 0.33, 0.337, 0.0025], ["S", 0.3281, 0.3352, 0.1184], ["Mo", 0.8291, 0.0029, 0.0604], ["S", 0.496, 0.6697, 0.0027], ["S", 0.4959, 0.671, 0.1186], ["Mo", 0.6624, 0.1689, 0.0603], ["S", 0.3302, 0.8365, 0.0018], ["S", 0.3288, 0.8368, 0.1176], ["Mo", 0.8288, 0.5023, 0.06], ["S", 0.4969, 0.1709, 0.0023], ["S", 0.4952, 0.1687, 0.1181], ["Mo", 0.9968, 0.8377, 0.0593], ["S", 0.6614, 0.5039, 0.0032], ["S", 0.6633, 0.5035, 0.1187], ["Mo", 0.997, 0.3361, 0.0606], ["S", 0.6624, 0.0029, 0.0024], ["S", 0.662, 0.0029, 0.1182], ["Hf", 0.4642, 0.0274, 0.4887], ["O", 0.558, 0.79, 0.7825], ["O", 0.5207, 0.7182, 0.6955], ["O", 0.6021, 0.9948, 0.6481], ["O", 0.0486, 0.0344, 0.741], ["Hf", 0.8129, 0.2282, 0.3819], ["O", 0.6341, 0.3957, 0.8202], ["O", 0.0153, 0.1173, 0.4978], ["O", 0.6844, 0.5803, 0.6529], ["O", 0.2441, 0.0659, 0.7969], ["Si", 0.5939, 0.8831, 0.4082], ["Hf", 0.5374, 0.2714, 0.4098], ["O", 0.0413, 0.3432, 0.7496], ["Hf", 0.1919, 0.5429, 0.456], ["O", 0.6656, 0.3362, 0.6328], ["Hf", 0.9184, 0.2308, 0.8043], ["O", 0.1446, 0.8783, 0.6018], ["O", 0.151, 0.5212, 0.6517], ["Hf", 0.217, 0.0102, 0.3716], ["Si", 0.059, 0.3089, 0.2897], ["O", 0.8059, 0.9916, 0.7099], ["O", 0.7178, 0.0895, 0.7839], ["Si", 0.9865, 0.9671, 0.4771], ["O", 0.5648, 0.6363, 0.5073], ["O", 0.9282, 0.228, 0.3286], ["Hf", 0.3455, 0.4234, 0.3731], ["O", 0.1405, 0.2769, 0.5959], ["O", 0.8272, 0.863, 0.4606], ["O", 0.9744, 0.6144, 0.2273], ["O", 0.8326, 0.3134, 0.5506], ["O", 0.7459, 0.0166, 0.3926], ["Si", 0.8086, 0.6242, 0.6942], ["O", 0.8399, 0.7711, 0.7201], ["O", 0.2788, 0.1199, 0.6616], ["O", 0.4955, 0.5231, 0.3236], ["O", 0.709, 0.6429, 0.2571], ["O", 0.5045, 0.3991, 0.5831], ["O", 0.5366, 0.736, 0.2643], ["Hf", 0.3142, 0.2783, 0.6093], ["Si", 0.5018, 0.0045, 0.3285], ["O", 0.0378, 0.5897, 0.4685], ["O", 0.6266, 0.7579, 0.4006], ["Si", 0.7104, 0.3424, 0.8585], ["O", 0.8865, 0.248, 0.6372], ["O", 0.5241, 0.4487, 0.4206], ["Si", 0.494, 0.6458, 0.7525], ["Hf", 0.9331, 0.5904, 0.3981], ["Si", 0.145, 0.9619, 0.6535], ["O", 0.3507, 0.4063, 0.6688], ["O", 0.918, 0.2536, 0.4432], ["Hf", 0.251, 0.7107, 0.356], ["Si", 0.1873, 0.9568, 0.5458], ["Si", 0.4573, 0.6658, 0.5377], ["O", 0.2443, 0.2912, 0.7742], ["O", 0.0607, 0.9976, 0.4219], ["O", 0.0238, 0.8955, 0.219], ["O", 0.0228, 0.4167, 0.2606], ["O", 0.3711, 0.5502, 0.581], ["Hf", 0.9523, 0.9885, 0.2597], ["O", 0.7764, 0.9029, 0.3109], ["Si", 0.0493, 0.263, 0.473], ["Si", 0.4962, 0.9013, 0.6026], ["O", 0.1879, 0.3487, 0.4368], ["Hf", 0.7085, 0.1989, 0.608], ["O", 0.0898, 0.5362, 0.3862], ["Si", 0.6001, 0.4226, 0.764], ["Si", 0.0254, 0.5619, 0.2761], ["O", 0.6001, 0.1748, 0.8698], ["O", 0.7515, 0.449, 0.9053], ["O", 0.0903, 0.3885, 0.5138], ["O", 0.3187, 0.5565, 0.7502], ["Si", 0.6625, 0.8967, 0.2684], ["O", 0.5436, 0.5357, 0.7659], ["O", 0.4447, 0.4807, 0.2264], ["O", 0.3372, 0.6046, 0.3974], ["Hf", 0.6076, 0.9339, 0.7263], ["O", 0.9275, 0.5589, 0.321], ["O", 0.5475, 0.8125, 0.5695], ["Si", 0.6563, 0.4685, 0.608], ["Hf", 0.8861, 0.5044, 0.5222], ["O", 0.5442, 0.9198, 0.4591], ["O", 0.3732, 0.0579, 0.426], ["O", 0.038, 0.8964, 0.5176], ["O", 0.5912, 0.993, 0.2827], ["O", 0.1864, 0.8796, 0.6939], ["Hf", 0.1251, 0.6891, 0.6367], ["Hf", 0.3484, 0.0746, 0.7341], ["O", 0.192, 0.6696, 0.2879], ["O", 0.5859, 0.2316, 0.4761], ["O", 0.152, 0.4276, 0.8305], ["O", 0.7769, 0.5511, 0.5672], ["O", 0.3458, 0.7875, 0.6267], ["O", 0.4759, 0.8696, 0.3654], ["O", 0.4647, 0.9915, 0.7398], ["O", 0.7639, 0.3819, 0.3953], ["Hf", 0.6733, 0.6376, 0.4495], ["Si", 0.9143, 0.9369, 0.7064], ["Si", 0.1366, 0.1252, 0.789], ["O", 0.0199, 0.1289, 0.8258], ["Hf", 0.3552, 0.5749, 0.6522], ["Hf", 0.8623, 0.8941, 0.378], ["O", 0.343, 0.9707, 0.3221], ["O", 0.2681, 0.12, 0.5576], ["O", 0.7738, 0.9595, 0.2238], ["O", 0.8314, 0.7047, 0.3844], ["Si", 0.5446, 0.5908, 0.2693], ["O", 0.9944, 0.9538, 0.6528], ["O", 0.341, 0.6683, 0.5018], ["O", 0.4933, 0.2743, 0.7387], ["O", 0.1394, 0.794, 0.3852], ["O", 0.9468, 0.6348, 0.6693], ["O", 0.2768, 0.9014, 0.5174], ["O", 0.0605, 0.1938, 0.2524], ["O", 0.3435, 0.228, 0.3698], ["O", 0.5972, 0.1494, 0.3591], ["O", 0.8482, 0.3367, 0.8403], ["O", 0.7507, 0.5028, 0.7361], ["O", 0.0458, 0.577, 0.5749], ["Si", 0.1978, 0.4089, 0.7728], ["O", 0.2036, 0.3821, 0.3208], ["O", 0.0363, 0.9741, 0.329], ["Hf", 0.0374, 0.3756, 0.5926], ["O", 0.8023, 0.5664, 0.4654], ["O", 0.5294, 0.0375, 0.5663], ["H", 0.3508, 0.4143, 0.237], ["H", 0.752, 0.59, 0.2683], ["H", 0.9917, 0.5859, 0.1955], ["H", 0.009, 0.8006, 0.2196], ["H", 0.5055, 0.1492, 0.8786], ["H", 0.2049, 0.4264, 0.8588], ["H", 0.649, 0.0934, 0.8059], ["H", 0.8226, 0.4538, 0.9274]]}, "structure_after_r2scan": {"lattice_angstrom": [[11.0, 0.0, 0.0], [-5.5, 9.526, 0.0], [0.0, 0.0, 26.843]], "sites_fractional": [["Mo", 0.1805, 0.7174, 0.0625], ["S", 0.8474, 0.3834, 0.0057], ["S", 0.8477, 0.3848, 0.1209], ["Mo", 0.3465, 0.0504, 0.063], ["S", 0.0137, 0.7173, 0.004], ["S", 0.0141, 0.7195, 0.1197], ["Mo", 0.1802, 0.2174, 0.0622], ["S", 0.8461, 0.8843, 0.0042], ["S", 0.8483, 0.8845, 0.1202], ["Mo", 0.3473, 0.551, 0.063], ["S", 0.0133, 0.2175, 0.0043], ["S", 0.0139, 0.217, 0.121], ["Mo", 0.5137, 0.8841, 0.0631], ["S", 0.181, 0.5506, 0.0046], ["S", 0.1806, 0.5513, 0.1212], ["Mo", 0.5139, 0.3844, 0.0631], ["S", 0.1814, 0.0514, 0.004], ["S", 0.1796, 0.0512, 0.1205], ["Mo", 0.6806, 0.7175, 0.0629], ["S", 0.348, 0.3849, 0.0045], ["S", 0.3455, 0.3829, 0.1206], ["Mo", 0.8466, 0.0509, 0.0627], ["S", 0.5138, 0.7177, 0.0048], ["S", 0.5142, 0.7175, 0.1213], ["Mo", 0.6794, 0.2165, 0.0633], ["S", 0.3475, 0.8844, 0.0047], ["S", 0.3463, 0.8835, 0.1212], ["Mo", 0.8468, 0.5516, 0.0625], ["S", 0.5126, 0.2165, 0.0054], ["S", 0.5129, 0.2171, 0.1215], ["Mo", 0.014, 0.8851, 0.0618], ["S", 0.6796, 0.551, 0.0047], ["S", 0.6811, 0.5513, 0.1213], ["Mo", 0.0148, 0.3842, 0.0629], ["S", 0.6795, 0.0507, 0.0047], ["S", 0.6804, 0.0504, 0.1213], ["Hf", 0.4602, 0.0179, 0.488], ["O", 0.5501, 0.7747, 0.7822], ["O", 0.5091, 0.7021, 0.6957], ["O", 0.5969, 0.9795, 0.6481], ["O", 0.0454, 0.0187, 0.7406], ["Hf", 0.8107, 0.2197, 0.3821], ["O", 0.6297, 0.385, 0.8187], ["O", 0.0117, 0.1084, 0.4982], ["O", 0.6801, 0.568, 0.6504], ["O", 0.2386, 0.0501, 0.7978], ["Si", 0.5907, 0.874, 0.4079], ["Hf", 0.536, 0.263, 0.4096], ["O", 0.0293, 0.3226, 0.7514], ["Hf", 0.1902, 0.5328, 0.4546], ["O", 0.6609, 0.3225, 0.6321], ["Hf", 0.9096, 0.2125, 0.807], ["O", 0.1399, 0.8647, 0.6006], ["O", 0.1465, 0.508, 0.6504], ["Hf", 0.2142, 0.002, 0.371], ["Si", 0.0582, 0.2998, 0.2899], ["O", 0.7999, 0.974, 0.7096], ["O", 0.7116, 0.0768, 0.7827], ["Si", 0.9831, 0.9588, 0.4768], ["O", 0.5639, 0.6267, 0.5066], ["O", 0.9286, 0.2221, 0.3296], ["Hf", 0.3473, 0.4162, 0.372], ["O", 0.1353, 0.2639, 0.5952], ["O", 0.8241, 0.8551, 0.4601], ["O", 0.9634, 0.5983, 0.227], ["O", 0.8266, 0.2951, 0.5504], ["O", 0.7424, 0.0098, 0.3938], ["Si", 0.8024, 0.6087, 0.6923], ["O", 0.8372, 0.7559, 0.7189], ["O", 0.2738, 0.1056, 0.6609], ["O", 0.4982, 0.5134, 0.323], ["O", 0.7309, 0.6591, 0.2643], ["O", 0.4985, 0.3836, 0.5823], ["O", 0.54, 0.7292, 0.2668], ["Hf", 0.3084, 0.2644, 0.6088], ["Si", 0.4996, 0.9969, 0.328], ["O", 0.034, 0.5766, 0.4677], ["O", 0.6245, 0.7496, 0.3997], ["Si", 0.6821, 0.3046, 0.8555], ["O", 0.8812, 0.2335, 0.6377], ["O", 0.5226, 0.44, 0.4203], ["Si", 0.4832, 0.6294, 0.7527], ["Hf", 0.9316, 0.5836, 0.3974], ["Si", 0.1399, 0.9476, 0.6524], ["O", 0.3457, 0.394, 0.6682], ["O", 0.9185, 0.2486, 0.4431], ["Hf", 0.249, 0.7034, 0.3548], ["Si", 0.1823, 0.9439, 0.5449], ["Si", 0.4548, 0.6539, 0.5369], ["O", 0.2352, 0.2742, 0.7755], ["O", 0.0599, 0.991, 0.4222], ["O", 0.0347, 0.8928, 0.2199], ["O", 0.0218, 0.4068, 0.2603], ["O", 0.3677, 0.5354, 0.5794], ["Hf", 0.9507, 0.9771, 0.2593], ["O", 0.7775, 0.9049, 0.3118], ["Si", 0.0484, 0.2547, 0.4731], ["Si", 0.4919, 0.8881, 0.6022], ["O", 0.1875, 0.3392, 0.4371], ["Hf", 0.7039, 0.1844, 0.6081], ["O", 0.0901, 0.5305, 0.3852], ["Si", 0.5922, 0.4078, 0.7625], ["Si", 0.0212, 0.5507, 0.2754], ["O", 0.5686, 0.1342, 0.8496], ["O", 0.683, 0.368, 0.9096], ["O", 0.0875, 0.3796, 0.5139], ["O", 0.308, 0.5392, 0.7528], ["Si", 0.6627, 0.8921, 0.2686], ["O", 0.5349, 0.5202, 0.7646], ["O", 0.4841, 0.4846, 0.2245], ["O", 0.3361, 0.5953, 0.3965], ["Hf", 0.6024, 0.9195, 0.7265], ["O", 0.9245, 0.5483, 0.3208], ["O", 0.5444, 0.7985, 0.5701], ["Si", 0.6515, 0.4538, 0.6063], ["Hf", 0.8797, 0.4854, 0.5198], ["O", 0.5381, 0.9079, 0.4589], ["O", 0.3708, 0.0487, 0.4257], ["O", 0.0329, 0.8856, 0.5171], ["O", 0.588, 0.9859, 0.2818], ["O", 0.179, 0.8639, 0.6929], ["Hf", 0.1185, 0.6738, 0.6349], ["Hf", 0.3393, 0.0576, 0.7337], ["O", 0.187, 0.662, 0.2871], ["O", 0.5858, 0.2226, 0.476], ["O", 0.1374, 0.406, 0.8319], ["O", 0.7708, 0.5325, 0.5649], ["O", 0.3401, 0.7739, 0.6251], ["O", 0.4742, 0.8618, 0.3648], ["O", 0.4579, 0.9771, 0.7381], ["O", 0.7619, 0.373, 0.3956], ["Hf", 0.672, 0.6289, 0.4485], ["Si", 0.9104, 0.9219, 0.7057], ["Si", 0.1289, 0.1071, 0.7897], ["O", 0.0094, 0.1069, 0.826], ["Hf", 0.3507, 0.5619, 0.6502], ["Hf", 0.861, 0.8873, 0.3777], ["O", 0.3406, 0.9621, 0.3218], ["O", 0.2638, 0.1072, 0.557], ["O", 0.7726, 0.9502, 0.2236], ["O", 0.8299, 0.6979, 0.3841], ["Si", 0.5609, 0.5915, 0.2709], ["O", 0.99, 0.9407, 0.652], ["O", 0.3383, 0.6569, 0.5012], ["O", 0.4838, 0.2577, 0.7384], ["O", 0.1374, 0.7862, 0.3847], ["O", 0.9399, 0.6179, 0.6674], ["O", 0.2722, 0.8896, 0.5161], ["O", 0.0578, 0.1821, 0.2536], ["O", 0.3428, 0.2195, 0.3691], ["O", 0.5951, 0.1411, 0.3588], ["O", 0.8298, 0.3103, 0.8436], ["O", 0.7413, 0.4857, 0.7337], ["O", 0.0379, 0.5619, 0.5736], ["Si", 0.1867, 0.3904, 0.7741], ["O", 0.2031, 0.3744, 0.3209], ["O", 0.0339, 0.9637, 0.3291], ["Hf", 0.0307, 0.3609, 0.5924], ["O", 0.8012, 0.5585, 0.4647], ["O", 0.5245, 0.0236, 0.5659], ["H", 0.3875, 0.4134, 0.2289], ["H", 0.7737, 0.6012, 0.2655], ["H", 0.9711, 0.5648, 0.1947], ["H", 0.0173, 0.7972, 0.2192], ["H", 0.4703, 0.1057, 0.846], ["H", 0.1921, 0.4162, 0.8611], ["H", 0.641, 0.0847, 0.8033], ["H", 0.7474, 0.369, 0.9344]]}, "definitions": "The barrier for holes is the channel's valence edge less the insulator's, and that for electrons is the insulator's conduction edge less the channel's. By our own rule, the glass's valence edge passes over one filled level for every 20 anions, which in oxides usually puts it 0.2 to 0.7 eV under the highest, and with nitrogen can put it further. Its conduction edge passes over up to as many empty levels that are spread over fewer than ten atoms.", "run_times": ["r²SCAN and HSE06 on the channel in our DFT code, 2 runs (3 to 12 atoms): 8 to 30 s each on 16 vCPUs (AMD EPYC, Intel Xeon).", "melt, quench and vibrations of the glass with PET-MAD, 6 runs (108 atoms): 848 to 2,033 s each on 4 vCPUs (AMD EPYC, Intel Xeon).", "r²SCAN relaxation of the glass in our DFT code, 6 runs (108 atoms): 125 to 521 s each on 16 vCPUs (AMD EPYC, Intel Xeon).", "levels of the glass in our DFT code, once with HSE06 and twice with dielectric-dependent PBE0, 6 runs (108 atoms): 339 to 556 s each on 16 vCPUs (AMD EPYC).", "melt and quench of the film with PET-MAD, 16 runs (132 atoms): 2,265 to 6,632 s each on 4 vCPUs (AMD EPYC).", "relaxation of the sheet on the film with PET-MAD and D3, 16 runs (168 atoms): 445 to 713 s each on 4 vCPUs (AMD EPYC).", "r²SCAN+rVV10 relaxation of the stack in our DFT code, 16 runs (168 atoms): 83 to 135 s each on 16 vCPUs (AMD EPYC, Intel Xeon)."]}